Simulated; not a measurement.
{"formula": "BaCuSb", "space_group": "P6_3/mmc", "property": "surface energy and work function", "of": {"face": "(1 0 -1 2)", "termination": "CuSb, with 2 Ba at 0.51 Å beneath it as cut"}, "method": {"name": "r²SCAN+rVV10 on a slab", "program": "dft", "known_error": "In our r²SCAN tests, work functions were 0.2 eV too low on average and up to 0.7 (37 faces of 16 crystals), and five elements' mean surface energies within 21% of measurement; compounds' are untested."}, "notes": ["Those differ slightly, which adds to the error of any difference between the runs, and can by itself fail a check.", "The surface stress is rough: in our test on one face of a metal, it went from 0.8 to 1.9 N/m with the mesh and the thickness.", "The cut breaks 10.6 Ba–Cu (3.55 Å), 10.6 Ba–Sb (3.55 Å) and 3.5 Cu–Sb (2.64 Å) bonds per nm², for the two new faces together.", "The slab is bare and stoichiometric. A learned potential (PET-OMat) chose its cut and starting positions, from which r²SCAN+rVV10 relaxed it. A reconstruction may have been missed, and no other thickness was tried.", "The values leave out spin–orbit coupling."], "caution": "The crystal's structure or ground state is in some doubt; see the notes after the results.", "values": {"surface_energy_J_per_m2": 0.77, "work_function_eV": 3.1, "tensile_surface_stress_averaged_over_directions_N_per_m": 0.1, "outer_atoms_move_out_from_slab_middle_A": {"Sb": -0.08, "Cu": -0.38}}, "structure": {"cell": {"a": 4.572, "c": 9.517}, "sites": [["Ba", "2a", 0, 0, 0], ["Cu", "2c", "1/3", "2/3", 0.25], ["Sb", "2d", "1/3", "2/3", 0.75]], "relaxed_in": "r²SCAN+rVV10", "starting_structure": "a calculated one from the Materials Project", "slab": {"atoms": 30, "thickness_A": 15.2, "surface_cell": {"a": 4.57, "b": 12.38, "gamma": 90.0}}}, "ground_state": {"method": "r²SCAN+rVV10", "program": "dft", "energy_above_hull_meV_per_atom": 0, "magnetic_order": "none"}, "notes_on_the_results": {"notes": ["The remaining notes are on the crystal's structure and ground state.", "The ground state's bands, in r²SCAN+rVV10, touch or overlap only slightly, and that functional can close a real gap."]}, "run_times": {"this_property": ["The learned potential PET-OMat, first guess at the structure, which DFT may not use (6 atoms): 7 s on 4 vCPUs (Intel Xeon).", "The learned potential PET-OMat, screening and relaxations of candidate slabs, 4 runs (at most 112 atoms): from 24 s (1 face) to 2.7 min (13 faces) on 16 vCPUs (AMD EPYC), summing to 4.3 min.", "r²SCAN+rVV10 relaxation in a fixed cell, 3 runs (cell with vacuum, 5 steps): from 48 s (24 atoms, 32 k-points) to 54 s (24 atoms, 40 k-points) on 16 vCPUs (AMD EPYC), summing to 2.5 min.", "r²SCAN+rVV10 single point, 3 runs: from 27 s (12 atoms, 588 k-points) to 63 s (30 atoms, 60 k-points, cell with vacuum) on 16 vCPUs (AMD EPYC), summing to 2.4 min.", "r²SCAN+rVV10 single point, 2 runs (6 atoms): 78 s (1,224 k-points) and 2.0 min (1,320 k-points) on 4 vCPUs (AMD EPYC).", "r²SCAN+rVV10 single point with band energies (24 atoms, 72 k-points, bands at 18 k-points, cell with vacuum): 84 s on 16 vCPUs (AMD EPYC).", "r²SCAN+rVV10 single point (24 atoms, 84 k-points, cell with vacuum): 2.3 min on 16 vCPUs (AMD EPYC).", "Together these used 3.7 vCPU-hours.", "These runs were for 3 cuts of its faces together."]}}